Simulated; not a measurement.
{"formula": "CdAs2", "space_group": "P4_12_12", "property": "Bader charges", "method": {"name": "r²SCAN+rVV10, with Bader's analysis of the density", "program": "our DFT code", "known_error": "In our tests on over 100 crystals, our DFT code's and VASP's mean charges of an element differed by 0.01 e in the median, and by about 0.3 e at most, in perchlorates, where our DFT code's match a calculation with all the electrons."}, "notes": ["A Bader charge is not an oxidation state: in a salt it's usually smaller, and in an alloy it also counts how the atoms share the space.", "Our own script averages the atoms' charges, and gives any maximum of the density on a bond between two like atoms of a non-metal or metalloid to those atoms.", "The remaining notes are on the crystal's structure and ground state.", "The gap in r²SCAN+rVV10 is typically 20 to 30% too narrow, by our tests."], "caution": "The crystal's structure or ground state is in some doubt; see the notes after the results.", "structure": {"cell": {"a": 5.607, "c": 20.621}, "sites": [["Cd", "8b", 0.1271, 0.3559, 0.299], ["As", "8b", 0.0069, 0.0255, 0.1269], ["As", "8b", 0.1844, 0.7104, 0.0605]], "relaxed_in": "r²SCAN+rVV10", "starting_structure": "a guess, made by putting other elements into another crystal's structure, and relaxing or resizing it with learned potentials"}, "values": {"mean_charges_e": {"Cd": 0.54, "As": -0.27}, "mean_basin_volumes_Å3": {"Cd": 24.7, "As": 28.2}}, "ground_state": {"method": "r²SCAN+rVV10", "program": "our DFT code", "energy_above_hull_meV_per_atom": 22, "magnetic_order": "none"}, "notes_on_the_results": {"notes": ["The remaining notes are on the crystal's structure and ground state.", "The crystal lies 22 meV per atom above another structure of this formula, one from the Materials Project in space group I4_122."]}, "run_times": {"this_property": ["Our DFT code, r²SCAN+rVV10 single point with Bader charges (24 atoms, 64 k-points): 29 s on 16 vCPUs (AMD EPYC)."]}}